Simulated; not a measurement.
{"formula": "Na2MgCrH6", "space_group": "P4/mmm", "property": "optical response and colour of a metal", "method": {"name": "r²SCAN", "program": "dft", "known_error": "In our tests on 21 metals, its reflectance near 633 nm missed the measured one by 4 percentage points in the median, but by 19 to 28 in copper, TiN and AuAl₂, and in an earlier test by 38 in VN."}, "notes": ["The spectrum is that of independent particles, without local fields or spin–orbit coupling. The free electrons' damping isn't calculated, but taken as 0.1 eV. The transitions between bands are smeared by 0.1 eV, and their lifetimes, which would smooth peaks and dips, are left out.", "A reflectance is a flat surface's at normal incidence, and the colour is that of its mirror reflection in daylight. They and ε are means over polarisations. The film is free-standing and has that mean ε, and the sunlight is AM1.5G. The sphere is far smaller than the wavelength, and a value for a range is a mean over photon energy. The dip is the lowest clear local minimum from 390 to 750 nm, and its place is only rough.", "These are the figures of the magnetic order that is given, and can change much with that order. The plasma energy and colour can be far off if the moments are false.", "The lowest plasmon is taken as the first energy at which ε₁ rises through zero with an ε₂ under 2, or under 5 if that zero is sharp. The strongest peak of energy loss can lie far higher.", "The remaining notes are on the crystal's structure and ground state.", "r²SCAN can give a metal moments that are too large, or that the real one lacks, and can choose the wrong order.", "r²SCAN puts the magnetic metals Cr, Fe and Co too low in energy beside many of their compounds, so this crystal's energy above the hull may be too high."], "caution": "The crystal's structure or ground state is in some doubt; see the notes after the results.", "structure": {"cell": {"a": 3.782, "c": 7.397}, "sites": [["Na", "2g", 0, 0, 0.2622], ["Mg", "1c", 0.5, 0.5, 0], ["Cr", "1d", 0.5, 0.5, 0.5], ["H", "2e", 0, 0.5, 0.5], ["H", "2f", 0, 0.5, 0], ["H", "2h", 0.5, 0.5, 0.2613]], "relaxed_in": "r²SCAN", "starting_structure": "a calculated one, made by putting other elements into a structure from the Materials Project or the Crystallography Open Database and relaxing it with the learned potential PET-OMat"}, "values": {"unscreened_plasma_energy_of_free_electrons_eV": 2.66, "least_unscreened_plasma_energy_over_polarisations_eV": 0.09, "polarisation_of_plasmon_and_onset": "across c", "lowest_plasmon_eV": 1.9, "interband_onset_eV": null, "width_of_clear_window_above_plasmon_eV": 2.64, "reflectance_percent": {"450 nm": 7, "550 nm": 5, "633 nm": 10, "650 nm": 16}, "permittivity_at_633_nm": {"ε1": 1.7, "ε2": 0.49}, "dip_in_reflectance": {"wavelength_nm": 580, "reflectance_percent": 5}, "interband_ε2": {"0.5 eV": 3.4, "0.75 eV": 1.6, "1 eV": 1.4, "1.25 eV": 1.0, "1.5 eV": 0.92, "2 eV": 0.41, "3 eV": 0.61, "5 eV": 3.7}, "colour_CIELAB": {"L*": 29, "a*": 10, "b*": -5, "C*": 11}, "sunlight_absorbed_by_an_opaque_piece_percent": 69, "daylight_through_a_10_nm_film_percent": 94, "width_of_hyperbolic_range_eV": 1.44, "absorption_of_a_small_sphere_in_water_um2_per_um3": {"400 to 700 nm": 5.0, "700 to 1350 nm": 28}, "mean_interband_ε2_from_800_to_2500_nm": 1.4}, "ground_state": {"method": "r²SCAN", "program": "dft", "energy_above_hull_meV_per_atom": 38, "magnetic_order": "antiferromagnetic", "kind_of_order_is_decided_in_this_method": false}, "notes_on_the_results": {"notes": ["The free electrons' plasma energy is 2.66 eV (3.3 across c and 0.1 along c). The plasmon is given for light polarised across c, where the crystal conducts best. With the transitions between bands, the lowest plasmon lies at 1.90 eV, where that polarisation's ε₁ rises through zero and ε₂, with the free electrons' part, is 0.46. By axis, the lowest plasmons are: 1.90 eV across c and none under 8 eV along c.", "Up to 8 eV, the mean ε₂ of the transitions between bands has local peaks of 3.8 at 5.0 eV and 5.9 at 7.1 eV. For light polarised across c, the ε₂ of the transitions between bands is already over 1 at 0.3 eV, the lowest energy that is looked at, so no onset is given. But it falls under 1 higher up. Counting only energies below 5 eV, it stays there longest from 1.46 eV, and that stretch ends at 4.53 eV. It stays under 1 from the plasmon up to 4.53 eV, which is a clear window of 2.64 eV.", "At 633 nm, depending on the polarisation, it reflects 8% across c and 13% along c, a contrast of 5 points.", "Between 0.5 and 5 eV, a small sphere of it in water absorbs with its most prominent peak at 1.35 eV, where its cross-section for each volume is 57 μm² per μm³ and ε is −3.2 + 1.6i for the polarisation that absorbs most. The sphere's plasmon needs ε₁ near −3.5 and a small ε₂.", "From 0.3 eV, the lowest energy that is looked at, to 1.74 eV the crystal is hyperbolic: ε₁ is negative for one polarisation and positive for another, and in both larger in size than ε₂. The loss matters least at 0.68 eV, where ε is −20 + 5.6i across c and 4.9 + 0.52i along c. Its upper end is set by the negative ε₁, and just beyond it ε is −0.71 + 0.71i across c.", "The remaining notes are on the crystal's structure and ground state.", "The magnetic order is undecided, since the lowest states are too close to rank with confidence."]}, "run_times": {"this_property": ["r²SCAN single point with independent-particle optics (20 atoms, 400 k-points, 131 bands, k·p interpolation between the k-points, spin-polarised): 69 s on 16 vCPUs (Intel Xeon)."]}}